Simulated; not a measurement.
{"formula": "Cs2PaSeI5", "space_group": "I4mm", "property": "band gap under pressure", "method": {"name": "r²SCAN+rVV10, from cells of slightly less and more volume with the shape and atoms relaxed, at 0 K", "program": "dft", "known_error": "In our tests of r²SCAN on nine mostly stiff crystals without moments, the gap's dE/d ln V was on average 1.0 eV from the measured one and its dE/dP 7 meV per GPa, though a soft crystal's error per GPa can be many times that."}, "notes": ["The slopes leave out spin–orbit coupling, which can change them.", "The remaining notes are on the crystal's structure and ground state.", "Few compounds of Pa have been made, so a missing competing phase is likelier than usual.", "Where empty 5f levels set the gap, that in r²SCAN+rVV10 can be far narrower than a hybrid functional's, and we haven't tested it against measurement.", "With spin–orbit coupling a gap in r²SCAN+rVV10 is usually too narrow, so it needn't be nearer the real one than the gap without."], "caution": "Some of these results are doubtful; see the notes after them.", "structure": {"cell": {"a": 8.256, "c": 11.571}, "sites": [["Cs", "4b", 0, 0.5, 0], ["Pa", "2a", 0, 0, 0.234], ["Se", "2a", 0, 0, 0.0142], ["I", "2a", 0, 0, 0.4961], ["I", "8c", 0.2438, 0.2438, 0.7513]], "relaxed_in": "r²SCAN+rVV10", "starting_structure": "a calculated one from the Alexandria database"}, "values": {"gap_slope_with_pressure_meV_per_GPa": -28.3, "gap_slope_with_log_volume_eV": 0.38, "least_direct_gap_slope_with_log_volume_eV": 0.38, "hydrostatic_bulk_modulus_GPa": 13.6}, "ground_state": {"method": "r²SCAN+rVV10", "program": "dft", "energy_above_hull_meV_per_atom": 18, "band_gap_eV": 1.62, "band_gap_with_spin_orbit_eV": 1.35, "magnetic_order": "none"}, "notes_on_the_results": {"notes": ["With 2% less and more volume (steps of 0.02 in ln V), and the shape and atoms relaxed, the pressure changes by +0.29 and −0.25 GPa, which is a bulk modulus of 13.6 GPa. Each 1% of volume changes a by 0.29% and c by 0.41%.", "The r²SCAN+rVV10 gap changes by −8 meV when squeezed and by +8 meV when stretched, so dE/d ln V is 0.38 eV and dE/dP is −28.3 meV per GPa.", "The gap stays direct, so the least direct gap has nearly the same slope.", "A slope of under 1 eV in the volume is within the method's error, so even its sign is unsure."]}, "run_times": {"this_property": ["r²SCAN+rVV10 relaxation in a fixed cell, 7 runs (9 atoms, 5×5×5 k-mesh): from 14 s to 36 s (both of those: 1 step) on 16 vCPUs (Intel Xeon), summing to 2.8 min.", "r²SCAN+rVV10 single point with band energies, 3 runs (9 atoms, 3×3×3 k-mesh, bands at 32 k-points): 20 to 35 s each on 4 vCPUs (Intel Xeon), summing to 75 s.", "Together these used 49 vCPU-minutes."]}}